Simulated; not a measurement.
{"formula": "SrNiC2", "space_group": "Amm2", "property": "electronic permittivity and Born charges", "method": {"name": "HSE06 perturbation theory, with the ions held, on the structure from r²SCAN", "program": "dft", "known_error": "In our tests of HSE06 on 19 crystals without moments, the electronic permittivity was typically 2% from the measured one, and at worst 35% too low."}, "notes": ["The indices and the reflectance, at normal incidence, hold well below the gap and above the vibrations, and the polarisability is by Clausius and Mossotti's relation. A single permittivity is a mean over directions, and the single index and the reflectance follow from the mean electronic permittivity. The principal indices are listed lowest first, and the birefringence is their spread.", "Tensors have x along a and y in the plane of a and b, and a Born tensor is that of the atom at its site's listed position, with a row for each direction of the field.", "The structure's stability wasn't tested in HSE06.", "The remaining notes are on the crystal's structure and ground state.", "In an intermetallic compound, boride, carbide or silicide of a transition metal, the gap in r²SCAN can be too wide as well as too narrow."], "caution": "Some of these results are doubtful; see the notes after them.", "structure": {"cell": {"a": 4.01, "b": 4.573, "c": 6.119}, "sites": [["Sr", "2a", 0, 0, 0], ["Ni", "2b", 0.5, 0, 0.3805], ["C", "4e", 0.5, 0.1452, 0.6871]], "relaxed_in": "r²SCAN", "starting_structure": "a calculated one from the Alexandria database"}, "values": {"electronic_permittivity": 8.71, "refractive_index": 2.95, "principal_refractive_indices": [2.523, 2.958, 3.318], "birefringence": 0.795, "reflectance_below_the_gap": 0.244, "electronic_polarisability_Å3_per_formula_unit": 9.64, "electronic_permittivity_tensor": [[6.36, 0, 0], [0, 8.75, 0], [0, 0, 11.0]], "born_charges_e": [{"site": "Sr", "mean": 2.66, "tensor": [[3.32, 0, 0], [0, 2.45, 0], [0, 0, 2.21]]}, {"site": "Ni", "mean": -1.75, "tensor": [[-1.25, 0, 0], [0, -1.5, 0], [0, 0, -2.5]]}, {"site": "C", "mean": -0.46, "tensor": [[-1.04, 0, 0], [0, -0.47, 0.51], [0, -1.09, 0.14]]}]}, "ground_state": {"method": "r²SCAN", "program": "dft", "energy_above_hull_meV_per_atom": 0, "magnetic_order": "none"}, "notes_on_the_results": {"notes": ["Where the gap without exact exchange is narrow or closed, as it is here, HSE06's electronic permittivity can be far off."]}, "run_times": {"this_property": ["HSE06 single point (4 atoms, 144 k-points): 5 s on 16 vCPUs (Intel Xeon).", "HSE06 DFPT permittivity and Born charges with their ground state (4 atoms, 144 k-points, 8×8×8 k-mesh for the field's response in a reduced basis, 1,440-point k-mesh for the sum of the electric susceptibility, 48-point k-mesh for the exact exchange in that response): 5.0 min on 16 vCPUs (Intel Xeon).", "Together these used 81 vCPU-minutes."]}}